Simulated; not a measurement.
{"formula": "Li6NBr3", "space_group": "Ibca", "property": "point defect", "of": {"defect": "interstitial Br"}, "method": {"name": "r²SCAN supercell at one k-point, searched from several starting structures in PBEsol, relaxed in VASP, given its energies by single points in our DFT code, corrected for its size, and set against HSE06's band edges", "program": "VASP 6.6.1 for the supercells' structures, with our DFT code for their energies, our DFT code for the band edges and the permittivity, and pydefect 0.10.1 for the correction", "known_error": "This sort of defect wasn't checked systematically, but donors' levels deeper than 0.1 eV were 0.4 eV from measured ones on average, and anion vacancies' 0.6 eV; formation energies were 0.5 eV off for Schottky and Frenkel pairs, nearly all in halides, and a like calculation of neutral oxygen vacancies was 0.8 eV off. All those tests but the oxygen vacancies' had VASP's energies for the supercells, and not our DFT code's. The cells weren't relaxed again in our DFT code, which would usually change the energies only slightly. A capture's relaxation and emission peak are more sensitive to that."}, "notes": ["Charges from +1 to −1 were calculated, in a supercell of 80 atoms whose images lie 11.4 Å apart. There, at one mean-value k-point, away from Γ, VASP relaxed twelve defect structures with PBEsol, and then, with r²SCAN, the best at each charge that the defect held. A relaxation stops, often at its first step in the second functional, once it is predicted to gain under 4 meV more in the first or 8 meV in the second, and that gain is counted. One that runs out of steps may have up to 50 meV left. The size correction (after Kumagai and Oba) uses a static permittivity of 8.0 to 8.2 by axis.", "Br₂ and N₂ are taken as no richer than at 1000 K and 1 bar, and all else is at 0 K.", "The remaining notes are on the crystal's structure and ground state.", "The gap in r²SCAN is typically 20 to 30% too narrow, by our tests."], "caution": "Some of these results are doubtful; see the notes after them.", "values": {"host_band_gap_eV": 3.49, "stable_charges": [1, 0, -1], "transition_levels": [{"charges": "+1/0", "above_valence_band_eV": 1.1, "below_conduction_band_eV": 2.38}, {"charges": "0/-1", "above_valence_band_eV": 1.22, "below_conduction_band_eV": 2.27}], "formation_energy_with_fermi_level_at_valence_band_top_eV": {"+1": 2.11, "0": 3.22, "-1": 4.44}, "formation_energy_with_fermi_level_in_mid_gap_eV": 2.69, "growth_for_these_energies": {"favours_the_defect": "most", "chemical_potentials_from_elements_at_0_K_eV": {"Br": -3.17}, "in_equilibrium_with": ["the phases into which the crystal would decompose, in its place", "N₂ gas at 1000 K and 1 bar", "solid LiBr from the Materials Project", "solid Li₅NBr₂ from the Materials Project"]}, "opposite_growth": {"chemical_potentials_from_elements_at_0_K_eV": {"Br": -3.48}, "in_equilibrium_with": ["the phases into which the crystal would decompose, in its place", "elemental Li", "solid LiBr from the Materials Project"], "adds_to_formation_energy_eV": 0.32}, "unpaired_electrons": {"+1": 0, "0": 1, "-1": 0}, "capture_of_a_carrier": {"charge_before": 0, "captures": "electron", "zero_phonon_line_eV": 2.27, "relaxation_energy_eV": null, "mean_phonon_energy_meV": null, "huang_rhys_factor": null, "classical_barrier_to_nonradiative_capture_eV": null, "emission_peak_if_radiative_eV": null, "emission_width_at_300_K_eV": null}}, "structure": {"cell": {"a": 11.409, "b": 11.508, "c": 22.569}, "sites": [["Li", "16f", 0.0649, 0.1058, 0.0578], ["Li", "16f", 0.1066, 0.1114, 0.4646], ["Li", "16f", 0.1123, 0.0667, 0.9465], ["Li", "16f", 0.1358, 0.142, 0.2191], ["Li", "16f", 0.1462, 0.1792, 0.8067], ["Li", "16f", 0.1839, 0.1442, 0.6934], ["N", "8a", 0, 0, 0], ["N", "8b", 0.25, 0.25, 0.25], ["Br", "8c", 0.4713, 0, 0.25], ["Br", "8d", 0.25, 0.2306, 0], ["Br", "8e", 0, 0.25, 0.1368], ["Br", "8e", 0, 0.25, 0.3857], ["Br", "16f", 0.231, 0.0102, 0.127]], "relaxed_in": "r²SCAN", "starting_structure": "a calculated one from the Materials Project"}, "ground_state": {"method": "r²SCAN", "program": "our DFT code", "energy_above_hull_meV_per_atom": 8, "magnetic_order": "none"}, "notes_on_the_results": {"notes": ["Aligned by the mean electrostatic potential, HSE06's valence-band top lies 0.59 eV below r²SCAN's, and its conduction-band bottom 0.03 eV above r²SCAN's, whose gap is 2.86 eV with the supercell's settings. Unless it is said below, a deep level stays put while those edges move, so its depth changes by that edge's shift.", "The formation energies and levels are from single points in our DFT code with r²SCAN, at the same k-point, on the structures that VASP relaxed: the perfect cell's and the defect's at charges of +1, 0 and −1. The elements' energies are our DFT code's too, as the chemical potentials are. The structures, the spins, the orbitals that decide which states count and the relaxation that follows a capture are VASP's. So are r²SCAN's own gap and band edges above.", "At a charge of −1, it has 5 Li at 2.48 to 2.94 Å, and one Br atom has moved 1.4 Å away from it. At a charge of 0, with one unpaired electron and 80% of the atoms' spin on one N, it has 4 Li at 2.38 to 2.64 Å and 1 N at 2.77 Å, and one Li atom has moved 1.3 Å away from it. At a charge of +1, it has 1 N at 1.95 Å, and one Li atom has moved 1.6 Å away from it.", "These energies put the crystal 8 meV per atom above its competing phases of other formulas, which is within the functional's error, so it is taken as level with them, which narrows the chemical potentials' range or fixes them. From its element at 0 K, whatever else that would form, it costs 3.17 eV less.", "At a charge of 0 the defect can capture an electron from the conduction-band bottom, which frees 2.27 eV. The energy that the atoms then give to phonons is too sensitive to the small forces that were left on the initial structure, so it isn't given, and nor is what follows from it. Any error in HSE06's gap passes into these energies.", "The charge 0 is stable by only 0.06 eV, which is within this method's error, so it may not be stable at all. Each charge's spin was chosen at a k-point that splits degenerate levels, and in PBEsol unless another came close there, so a higher one may be the true one. Only its likeliest places were calculated, so a lower one may have been missed. Only the nearest neighbours are listed, so longer bonds may be left out. HSE06 often makes so wide a gap too narrow, by a few tenths of an eV or, in the widest, by over 2 eV, so levels may lie further from one edge or both than is given, and one just inside the true gap may be missed. The edges' error also passes into the formation energies of charged states, and of those with a shallow or localised carrier."]}, "run_times": {"this_property": ["Our DFT code, r²SCAN single point (80 atoms, 9 k-points): 12 s on 16 vCPUs (AMD EPYC).", "Our DFT code, HSE06 single point (80 atoms, 4 k-points): 5.3 min on 32 vCPUs (AMD EPYC).", "Our DFT code, r²SCAN single point with band energies (80 atoms, 16 k-points, bands at 4 k-points): 20 s on 16 vCPUs (AMD EPYC).", "Our DFT code, r²SCAN DFPT Γ-point phonons, permittivity and Born charges with their ground state (80 atoms, 16 k-points, further k-points of its own for the field's response): 9.6 min on 16 vCPUs (AMD EPYC).", "pydefect, finite-size charge corrections, 14 runs: 2 to 3 s each on 4 vCPUs (AMD EPYC), summing to 35 s.", "Our DFT code, r²SCAN single point, 4 runs (1 k-point): from 41 s (81 atoms, charged cell) to 1.8 min (81 atoms, spin-polarised) on 4 vCPUs (Intel Xeon), summing to 4.1 min.", "Its runs, timed or not, include those on the perfect crystal, and any on an element, but not those behind its hull of competing phases."]}}